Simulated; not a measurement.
{"formula": "RaSbO2Cl", "space_group": "Cmcm", "property": "spin–orbit splittings at the band edges", "method": {"name": "r²SCAN with spin–orbit coupling", "program": "dft", "known_error": "In our tests on 11 semiconductors with no atom heavier than tellurium, r²SCAN's split-off energies were typically 5% under the measured ones (in Carrier and Wei, arXiv:cond-mat/0403409), while its gaps are usually too narrow, and its spin splittings have had only one test against measurement (Sakano et al., arXiv:1205.3005)."}, "notes": ["The bands, and so the gap, were made self-consistent with spin–orbit coupling, with no atom moved.", "The crystal has an inversion, which with time reversal keeps every level twofold, so no band's spins are split.", "Coordinates of k are in the reciprocal axes of the conventional cell.", "The remaining notes are on the crystal's structure and ground state.", "Nearly all the compounds of Ra from which the hull is built are copies of like elements' compounds, so a missing competing phase is likelier than usual.", "The gap in r²SCAN is typically 20 to 30% too narrow, by our tests."], "structure": {"cell": {"a": 5.993, "b": 13.448, "c": 5.574}, "sites": [["Ra", "4c", 0, 0.1295, 0.25], ["Sb", "4c", 0, 0.4345, 0.25], ["O", "8e", 0.2876, 0, 0], ["Cl", "4c", 0, 0.7482, 0.25]], "relaxed_in": "r²SCAN", "starting_structure": "a guess, made by putting other elements into another crystal's structure, with its cell estimated from like compounds, by learned potentials and a fit to DFT's volumes"}, "values": {"r²SCAN_gap_without_the_coupling_eV": 3.12, "r²SCAN_gap_with_the_coupling_eV": 3.1, "valence_top_at": "near k = (0.44, 0, 0)", "conduction_bottom_at": "near k = (0.36, 0, 0)", "valence_spin_splitting_meV": 0, "valence_spin_splitting_coefficient_α_eV_Å": 0, "conduction_spin_splitting_meV": 0, "conduction_spin_splitting_coefficient_α_eV_Å": 0}, "ground_state": {"method": "r²SCAN", "program": "dft", "energy_above_hull_meV_per_atom": 0, "magnetic_order": "none"}, "notes_on_the_results": {"notes": ["Without the coupling, neither edge is a threefold level that lies clear of the other bands, so no split-off energy is given."]}, "run_times": {"this_property": ["r²SCAN+SOC single point with band energies (10 atoms, 48 k-points, with a search for the band edges over many further k-points): 4.6 min on 16 vCPUs (Intel Xeon)."]}}